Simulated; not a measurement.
{"formula": "Te", "space_group": "P3_121", "property": "a dopant's or impurity's charge states, levels and formation energy", "of": {"defect": "interstitial Al"}, "series": ["Guests between the atoms in Te (P3_121)", "Al between the atoms in different crystals"], "results": {"r²SCAN+rVV10": {"method": {"name": "r²SCAN+rVV10 supercell at one k-point, searched from several starting structures in PBEsol, corrected for its size, and set against HSE06's band edges, with the energies of the states that are stable or nearly so from a larger supercell of 117 atoms at four k-points", "program": "VASP 6.6.1 for the supercells and the alignment of the band edges, and our DFT code for the host's permittivities, gap in HSE06 and competing phases, with our own scripts for the search, the relaxations and the size correction", "known_error": "As it's run here, against 10 measured levels of interstitials (all in Si or Ge), this method was 0.08 eV off on average, or 7% of the gap (18% at worst), where guessing mid-gap is 27% off. Any that it didn't find in the gap (2) count as at its edge. That passed our mark. For impurities of all sorts it missed our pass mark in Ge, since it lacked over a fifth of the levels and it often mistook the change from one guest to another: 29 levels were 24% of the gap off on average, and mostly too high. The tests of the method as it's run here weren't blind: the calculation, and our rules for which values count, were refined after results on those cases had been seen, though nothing was fitted to them. Formation energies were checked only for 8 interstitial 3d metals in Si, and were 0.43 eV (16%) from measured ones on average, and mostly too low.", "formation_energies": "They are VASP's, all lowered by 0.02 eV, which is our DFT code's difference from it on single points at a charge of +1, each with its own elements. That is because VASP's PAW files here are lighter."}, "values": {"host_band_gap_in_HSE06_eV": 0.61, "stable_charges": [3, 1, -1], "further_charges_may_be_stable": true, "transition_levels": [{"charges": "+3/+1", "above_valence_band_eV": 0.25, "below_conduction_band_eV": 0.36}, {"charges": "+1/-1", "above_valence_band_eV": 0.46, "below_conduction_band_eV": 0.15}], "formation_energy_with_fermi_level_at_valence_band_top_eV": {"+3": 1.23, "+2": 1.51, "+1": 1.74, "0": 2.2, "-1": 2.65, "-3": 4.56}, "formation_energy_with_fermi_level_in_mid_gap_eV": 2.04, "growth_for_these_energies": {"favours_the_defect": "most", "chemical_potentials_from_elements_at_0_K_eV": {"Al": -1.34}, "in_equilibrium_with": ["solid Al₂Te₅ from the Materials Project"]}}, "bader_charges": {"method": "Bader's partition of r²SCAN+rVV10's density in our DFT code, on VASP's structures and spins, in units of e. They are usually much smaller than formal charges.", "by_the_cell's_charge": {"+3": {"guest": 1.94, "nearest_neighbours": [{"element": "Te", "count": 5, "mean_charge": -0.33, "in_the_perfect_crystal": 0.0}]}, "+1": {"guest": 1.95, "nearest_neighbours": [{"element": "Te", "count": 4, "mean_charge": -0.5, "in_the_perfect_crystal": 0.0}]}, "−1": {"guest": 1.94, "nearest_neighbours": [{"element": "Te", "count": 4, "mean_charge": -0.55, "in_the_perfect_crystal": 0.0}]}}}, "second_code": {"method": "Our DFT code repeated the stable states in r²SCAN+rVV10 as single points on VASP's structures and spins, with its own PAW files and its own energies of the elements. It then searched each for a lower electronic state, with the spin free and the atoms held. The structures, the band edges, any change in a larger supercell and any hydrogen-like estimate are taken from the first calculation, so those aren't checked.", "levels_above_valence_band": {"(+3/+1)": {"VASP_eV": 0.25, "dft_eV": 0.26, "difference_as_percent_of_the_gap": 1.0}, "(+1/−1)": {"VASP_eV": 0.46, "dft_eV": 0.48, "difference_as_percent_of_the_gap": 3.4}}, "formation_energy_from_the_elements_in_mid_gap": {"VASP_eV": 0.72, "dft_eV": 0.7, "difference_as_percent": -2.9}, "search_by_charge": {"+3": "It found no state more than 0.05 eV lower.", "+1": "It found no state more than 0.05 eV lower.", "−1": "It found no state more than 0.05 eV lower."}}}, "HSE06": {"method": {"name": "HSE06 supercell at one k-point, with the atoms relaxed from where r²SCAN+rVV10 left them after a search in PBEsol, and corrected for its size, with r²SCAN+rVV10's changes of energy in a larger supercell of 117 atoms at four k-points", "program": "Our DFT code, after the semilocal runs in VASP 6.6.1, with our own scripts for the search, the relaxations and the size correction", "known_error": "As it's run here, against 9 measured levels of interstitials (all in Si or Ge), this method was 0.13 eV off on average, or 12% of the gap (28% at worst), where guessing mid-gap is 26% off. Any that it didn't find in the gap (2) count as at its edge. That missed our pass mark, since it lacked over a fifth of the levels. It gave no value for 1 more. For impurities of all sorts it missed our pass mark in Ge, since it lacked over a fifth of the levels and it often mistook the change from one guest to another: 30 levels were 24% of the gap off on average, and mostly too high. The tests of the method as it's run here weren't blind: the calculation, and our rules for which values count, were refined after results on those cases had been seen, though nothing was fitted to them."}, "values": {"host_band_gap_eV": 0.61, "stable_charges": [3, 1, 0, -1], "further_charges_may_be_stable": true, "transition_levels": [{"charges": "+3/+1", "above_valence_band_eV": 0.17, "below_conduction_band_eV": 0.44}, {"charges": "+1/0", "above_valence_band_eV": 0.46, "below_conduction_band_eV": 0.15}, {"charges": "0/-1", "above_valence_band_eV": 0.51, "below_conduction_band_eV": 0.1}]}}, "DD-RSH-CAM": {"method": {"name": "DD-RSH-CAM supercell at one k-point, with the atoms relaxed from where r²SCAN+rVV10 left them after a search in PBEsol, and corrected for its size, with r²SCAN+rVV10's changes of energy in a larger supercell of 117 atoms at four k-points", "program": "Our DFT code, after the semilocal runs in VASP 6.6.1, with our own scripts for the search, the relaxations and the size correction", "known_error": "As it's run here, against 9 measured levels of interstitials (all in Si or Ge), this method was 0.23 eV off on average, or 20% of the gap (54% at worst), and mostly too high, where guessing mid-gap is 26% off. Any that it didn't find in the gap (2) count as at its edge. That missed our pass mark, since it lacked over a fifth of the levels. It gave no value for 1 more. For impurities of all sorts it missed our pass mark in Ge, since it lacked over a fifth of the levels and it often mistook the change from one guest to another: 30 levels were 23% of the gap off on average, and mostly too high. The tests of the method as it's run here weren't blind: the calculation, and our rules for which values count, were refined after results on those cases had been seen, though nothing was fitted to them."}, "values": {"host_band_gap_eV": 0.41, "stable_charges": [3, 1, -1], "further_charges_may_be_stable": true, "transition_levels": [{"charges": "+3/+1", "above_valence_band_eV": 0.1, "below_conduction_band_eV": 0.31}, {"charges": "+1/-1", "above_valence_band_eV": 0.34, "below_conduction_band_eV": 0.07}]}}}, "agreement": "The functionals r²SCAN+rVV10, HSE06 and DD-RSH-CAM agree that this defect can turn positive (a donor level) or negative (an acceptor level), but not on its charges: in r²SCAN+rVV10 and DD-RSH-CAM it is stable at a charge of +3, +1 and −1; in HSE06 at +3, +1, 0 and −1. A level counts here however deep it is, and needn't dope the crystal. Further charges may be stable in each. Of the levels that can be compared, (+3/+1) differs most: r²SCAN+rVV10, HSE06 and DD-RSH-CAM put it 41%, 28% and 24% of the way up their gaps, and differ by 17% of the gap. These results aren't independent: the hybrids start from r²SCAN+rVV10's structures and spins, or from each other's, and try no other charge, and r²SCAN+rVV10 takes HSE06's band edges.", "formation_energy_from_the_elements_in_mid_gap": {"about": "The guest comes from its element at 0 K, and any atom that it replaces returns to its own, so no compound limits their chemical potentials. The Fermi level is in the middle of HSE06's gap, and each method has its own lowest charge there. The elements have r²SCAN's structures and magnetic orders in each method, but for weak moments and moves worth under 0.05 eV, and any change that r²SCAN found in a larger supercell is added in each. Unless it's noted otherwise, the r²SCAN and rev-vdW-DF2 values are VASP's, shifted by our DFT code's difference from it on single points in r²SCAN. The HSE06 value comes from the same code and supercells as its levels, with no dispersion forces. The rev-vdW-DF2 value comes from single points in VASP on r²SCAN's structures and spins, at each charge within 0.5 eV of the lowest in r²SCAN. HSE06's and rev-vdW-DF2's formation energies haven't been checked against measurements. The charge in mid-gap is +1 in r²SCAN+rVV10, +1 in HSE06, +2 in rev-vdW-DF2.", "r²SCAN+rVV10": {"program": "VASP, shifted towards our DFT code", "charge": 1, "energy_eV": 0.7}, "HSE06": {"program": "our DFT code", "charge": 1, "energy_eV": 0.7, "by_charge_with_fermi_level_at_valence_band_top_eV": {"+3": 0.05, "+1": 0.4, "0": 0.86, "−1": 1.37}}, "rev-vdW-DF2": {"program": "VASP, shifted towards our DFT code", "charge": 2, "energy_eV": 0.63}, "agreement": {"on_the_sign": "they agree", "spread_eV": 0.07, "spread_as_percent_of_the_mean_size": 10}}, "explaining_quantities": {"about": "These are for the first supercell, and the charges that came out stable, except those whose energy is only an estimate. Each functional relaxes from the last one's structure, and stops once it's predicted to gain under 8 meV more (16 in r²SCAN, after its first step), so distances may be a few hundredths of an Å off its own minimum, or still the last one's. One k-point can split bonds that should be equal, by as much as 6% for a soft centre in a narrow gap, and so a splitting of that size doesn't show a real distortion. A guest's move off its site may be false too. Orbitals are Kohn–Sham ones at the supercell's one k-point, which misses the band edges, and count from that functional's own valence-band top with no correction for the cell's charge, so they aren't transition levels. The nearest atoms needn't all be bonded.", "host_band_edges_on_r²SCAN+rVV10's_structure_with_the_mean_potentials_aligned": {"r²SCAN+rVV10": {"valence_band_top_eV": 0.0, "conduction_band_bottom_eV": 0.29}, "HSE06": {"valence_band_top_eV": -0.22, "conduction_band_bottom_eV": 0.39}}, "host_static_permittivity_in_r²SCAN_principal_values": [36.9, 36.9, 52.2], "r²SCAN+rVV10": {"moments_and_shares": "within VASP's atomic spheres", "by_charge": {"+3": {"nearest_atoms_Å": {"Te": [2.6, 2.68, 2.69, 2.7, 3.04]}, "largest_move_of_a_host_atom_Å": 0.59, "the_cell's_moment_μB": 0, "highest_filled_orbital": {"eV": -0.32, "percent_on_the_guest": 0}, "lowest_empty_orbital": {"eV": 0.5, "percent_on_the_guest": 2}}, "+1": {"nearest_atoms_Å": {"Te": [2.58, 2.6, 2.67, 2.71]}, "largest_move_of_a_host_atom_Å": 1.57, "the_cell's_moment_μB": 0, "highest_filled_orbital": {"eV": -0.31, "percent_on_the_guest": 0}, "lowest_empty_orbital": {"eV": 0.48, "percent_on_the_guest": 2}}, "-1": {"nearest_atoms_Å": {"Te": [2.55, 2.6, 2.64, 2.7]}, "largest_move_of_a_host_atom_Å": 1.38, "the_cell's_moment_μB": 0, "highest_filled_orbital": {"eV": -0.12, "percent_on_the_guest": 2}, "lowest_empty_orbital": {"eV": 0.5, "percent_on_the_guest": 0}}}}, "HSE06": {"moments_and_shares": "Hirshfeld's and Voronoi's, in our DFT code", "by_charge": {"+3": {"nearest_atoms_Å": {"Te": [2.6, 2.68, 2.69, 2.69, 3.08]}, "largest_move_of_a_host_atom_Å": 0.58, "the_cell's_moment_μB": 0, "highest_filled_orbital": {"eV": -0.34, "percent_on_the_guest": 0}, "lowest_empty_orbital": {"eV": 0.88, "percent_on_the_guest": 4}}, "+1": {"nearest_atoms_Å": {"Te": [2.59, 2.6, 2.67, 2.72]}, "largest_move_of_a_host_atom_Å": 1.59, "the_cell's_moment_μB": 0, "highest_filled_orbital": {"eV": -0.31, "percent_on_the_guest": 1}, "lowest_empty_orbital": {"eV": 0.9, "percent_on_the_guest": 4}}, "0": {"nearest_atoms_Å": {"Te": [2.58, 2.6, 2.62, 2.73]}, "largest_move_of_a_host_atom_Å": 1.64, "the_cell's_moment_μB": 1, "moment_on_the_guest_μB": 0.04, "highest_filled_orbital": {"eV": 0.15, "percent_on_the_guest": 4}, "lowest_empty_orbital": {"eV": 0.89, "percent_on_the_guest": 4}}, "-1": {"nearest_atoms_Å": {"Te": [2.56, 2.59, 2.61, 2.7]}, "largest_move_of_a_host_atom_Å": 1.51, "the_cell's_moment_μB": 0, "highest_filled_orbital": {"eV": -0.04, "percent_on_the_guest": 4}, "lowest_empty_orbital": {"eV": 1.03, "percent_on_the_guest": 1}}}}, "DD-RSH-CAM": {"moments_and_shares": "Hirshfeld's and Voronoi's, in our DFT code", "by_charge": {"+3": {"nearest_atoms_Å": {"Te": [2.61, 2.69, 2.69, 2.7, 3.06]}, "largest_move_of_a_host_atom_Å": 0.6, "the_cell's_moment_μB": 0, "highest_filled_orbital": {"eV": -0.33, "percent_on_the_guest": 0}, "lowest_empty_orbital": {"eV": 0.66, "percent_on_the_guest": 4}}, "+1": {"nearest_atoms_Å": {"Te": [2.6, 2.61, 2.68, 2.72]}, "largest_move_of_a_host_atom_Å": 1.57, "the_cell's_moment_μB": 0, "highest_filled_orbital": {"eV": -0.31, "percent_on_the_guest": 1}, "lowest_empty_orbital": {"eV": 0.66, "percent_on_the_guest": 3}}, "-1": {"nearest_atoms_Å": {"Te": [2.57, 2.61, 2.64, 2.71]}, "largest_move_of_a_host_atom_Å": 1.46, "the_cell's_moment_μB": 0, "highest_filled_orbital": {"eV": -0.09, "percent_on_the_guest": 4}, "lowest_empty_orbital": {"eV": 0.71, "percent_on_the_guest": 1}}}}}, "structure": {"host": {"relaxed_in": "r²SCAN+rVV10", "relaxed_by": "our DFT code", "cell": {"a": 4.472, "c": 5.946}, "sites": [["Te", "3a", 0.2642, 0, "1/3"]], "starting_structure": "a measured one from the Crystallography Open Database"}, "defect_in_r²SCAN+rVV10": {"supercell_vectors_Å": [[-13.417, 0.0, 0.0], [-6.708, -11.619, 0.0], [-6.708, 3.873, 11.891]], "the_16_nearest_atoms_from_the_guest_by_charge_Å": {"+3": [["Te", 2.2, 1.32, -0.39], ["Te", -0.52, -1.17, -2.36], ["Te", 1.04, -1.82, 1.68], ["Te", -2.5, 1.02, -0.11], ["Te", -0.8, 2.19, 1.96], ["Te", -0.74, -3.3, -0.3], ["Te", -0.62, -0.83, 3.8], ["Te", -3.22, -1.93, 1.77], ["Te", 1.83, 3.4, -2.44], ["Te", -2.59, 3.13, -2.29], ["Te", -0.88, 2.01, -4.2], ["Te", 3.74, 2.21, 1.94], ["Te", 4.13, -0.94, -2.21], ["Te", -0.42, 4.88, -0.25], ["Te", 1.5, -2.0, -4.22], ["Te", 4.05, -2.99, -0.17]], "+1": [["Te", 0.24, -0.03, 2.57], ["Te", -0.09, 2.45, -0.86], ["Te", 2.2, -1.27, -0.82], ["Te", -2.21, -1.35, -0.81], ["Te", 1.78, 1.58, -2.82], ["Te", -0.48, -2.43, -2.83], ["Te", 2.08, -3.37, 1.22], ["Te", 1.75, 2.27, 3.24], ["Te", -2.86, 1.65, -2.81], ["Te", -0.84, -2.79, 3.22], ["Te", 4.3, 0.67, 1.27], ["Te", -2.84, 1.62, 3.14], ["Te", -2.61, -3.65, 1.18], ["Te", -0.08, 0.33, -4.7], ["Te", -4.61, 0.56, 1.15], ["Te", 1.87, 4.46, 1.09]], "-1": [["Te", -0.21, 2.27, 1.15], ["Te", -2.16, -0.36, -1.4], ["Te", 0.13, -1.56, 2.12], ["Te", 2.34, 0.02, -1.36], ["Te", 1.92, -3.0, 0.49], ["Te", 0.07, -1.85, -3.48], ["Te", -2.62, -2.92, 0.53], ["Te", 0.05, 4.0, -1.39], ["Te", 0.06, -4.02, -1.48], ["Te", -2.08, 1.9, -3.29], ["Te", -2.57, 2.37, 2.69], ["Te", 2.72, 2.18, 2.7], ["Te", 4.27, 1.09, 0.73], ["Te", 2.32, 2.22, -3.44], ["Te", -2.16, 0.11, 4.43], ["Te", -4.84, 1.03, 0.57]]}}}, "notes": {"on all the methods": ["Charges from +3 to −3 were calculated, in a supercell of 54 atoms whose images lie 13.4 Å apart. There, at one mean-value k-point, away from Γ, VASP relaxed 125 defect structures with PBEsol, and then, with r²SCAN+rVV10, the best at each charge that the defect held. A relaxation stops, often at its first step in the second functional, once it is predicted to gain under 4 meV more in the first or 8 meV in the second (16 after its first step), and that gain is counted. One that runs out of steps may have up to 50 meV left. The size correction (after Kumagai and Oba) uses a static permittivity of 37 to 52 by axis. Across a direct gap of only 0.37 eV that permittivity may be too large, and so the correction too small. It may also be unconverged. Of the structures in PBEsol, 84 began from random places, at charges of +3, +2, +1, 0, −1, −2 and −3, and 14 of these came to no usable end. Where PBEsol left other forms near the best there, the lowest few were relaxed in r²SCAN+rVV10 too. Last, ten in PBEsol began from the best structure of a nearby charge, which led to a lower state at a charge of −1. That stage, with its finds carried to nearby charges, lowered the first supercell's own state by 0.33 eV at +2, 0.48 eV at +1, 0.45 eV at 0 and 0.39 eV at −1. Since the first supercell's size can decide between close structures, three more of them, at charges of +3, +1 and −2, were relaxed in r²SCAN+rVV10 in a larger one too. No clearly lower state came of that.", "At a charge of −2 the search's last stage found a form 0.3 eV lower in PBEsol. It isn't counted, since it moved atoms too far out for this cell, may have distorted the crystal as a whole, or didn't settle in r²SCAN+rVV10, so such a state isn't ruled out, and the energy and levels at that charge may be off by as much. That near the valence-band top, and at so high a charge, (+3/+1) may not lie in the gap at all, given the error of the correction for the cell's size.", "Only its likeliest places and some random ones were calculated, so a lower one may have been missed.", "A guest that takes a host atom's site, and leaves that atom between the others, can count as this defect too, but the search often misses such forms. The values aren't compared with those of the two as separate defects, which may cost less.", "At a charge of −3 the larger supercell changed the energy by far more than is usual, so the two cells may have relaxed to different structures, and the energies and levels there are less sure.", "Only the nearest neighbours are listed, so longer bonds may be left out.", "Every value leaves out spin–orbit coupling, which in r²SCAN+rVV10 narrows the host's gap by 0.18 eV (56%).", "The host was relaxed with its symmetry kept. On a coarser k-mesh that both codes took, VASP's gap with the supercell's PAW files differs from our DFT code's in HSE06 by −0.056 eV (−9.1%), and in DD-RSH-CAM by −0.037 eV (−9.0%). The conduction-band bottom is set by our DFT code's gap, so depths below it from VASP's cells would change by as much against VASP's own.", "DD-RSH-CAM's share of exact exchange comes from the electronic permittivity in r²SCAN, and wasn't made self-consistent. Fitted to the screening in the random-phase approximation on r²SCAN's bands, its inverse range is 1.17 Å⁻¹.", "Spin–orbit coupling closes the host's gap in r²SCAN, or nearly does, and may invert its bands, so that gap's change may understate how far the edges move.", "The search can still miss a lower structure. In 91 settled defects of a random sample, twelve further random starting structures at each charge that they held lowered the least energy at some Fermi level by over 0.1 eV in 11, in r²SCAN's first supercell. The median of those falls was 0.4 eV (17% of the gap), and the largest 1.9 eV. Counting unstable charges too, 27 of 424 states fell by over 0.1 eV. This record's values include no such further random structures.", "At a charge of +2, +1, 0 and −1, the search's last stage replaced its earlier state, for a gain of under 0.5 eV. That earlier state could still be the lower in a larger supercell or a hybrid.", "To scale any error here, 0.1 eV is 16% of this crystal's gap in HSE06. The tests and other runs of ours that the methods' notes cite mostly used earlier builds of the programs."], "on r²SCAN+rVV10": ["Aligned by the mean electrostatic potential, HSE06's valence-band top lies 0.22 eV below r²SCAN+rVV10's, and its conduction-band bottom 0.10 eV above r²SCAN+rVV10's, whose gap is 0.29 eV with the supercell's settings. Unless it is said below, a deep level stays put while those edges move, so its depth changes by that edge's shift.", "With r²SCAN+rVV10, VASP also relaxed the states that are stable or nearly so in a larger supercell, of 117 atoms whose images lie 17.2 Å apart, and corrected them likewise. That changed their energies by −0.03 eV at +3, 0.00 eV at +2, +0.19 eV at +1, +0.14 eV at 0, +0.24 eV at −1, +0.43 eV at −2 and +0.83 eV at −3. In that cell they and the perfect crystal were last relaxed with four k-points in place of one, which by itself changed their energies by up to 0.09 eV, except that a state with a trapped or a widely spread carrier kept one, and takes that change from a state without it. The results include those changes, while the structures and the relaxation that follows a capture are the first cell's. Any other charge takes the change of the nearest one that was repeated. Counting from the valence-band top, the first cell alone gave (+3/+1) at 0.14 eV; (+1/−1) at 0.43 eV. A still larger cell might move (+3/+1) and the formation energy by up to as much again, either way.", "Where one more hole or electron leaves the structure and the other spins much as they were, the number of such carriers that are taken to move with their band edge grows by at most one, and beyond the stable charges it doesn't fall. ", "The level (+3/+1) takes more than one electron at once, but there the charge +2 lies 0.03 eV higher, so near that a negative U isn't shown. The level (+1/−1) takes more than one electron at once, but there the charge 0 lies 0.01 eV higher, so near that a negative U isn't shown.", "At a charge of +3, it has 5 Te at 2.60 to 3.04 Å. At a charge of +1, it has 4 Te at 2.58 to 2.71 Å, and one Te atom has moved 1.6 Å away from it. At a charge of −1, it has 4 Te at 2.55 to 2.70 Å, and one Te atom has moved 1.4 Å away from it.", "From its element at 0 K, whatever else that would form, it costs 1.34 eV less.", "At a charge of +3 the defect can capture an electron from the conduction-band bottom, which frees 0.33 eV. Its luminescence isn't settled, since in one parabola the forces would account for under half of the relaxation within the cell (as where a bond forms or breaks, or more rarely where one k-point sets the two states' unlike orientations apart in energy). The atoms then move, by 13.3 amu^½ Å in mass-weighted distance. Any error in HSE06's gap passes into these energies. The two charges' structures weren't found in matching places and orientations, and copies that are alike in the crystal can differ in energy in this supercell at its one k-point. So the final state was relaxed again from its copy nearest the initial structure, and ended 0.08 eV higher. This capture is at the level (+3/+2), 0.29 eV above the valence-band top and 0.33 eV below the conduction-band bottom. That isn't among the levels above, since the state at a charge of +2 misses being stable by 0.03 eV where it comes nearest. In that state, with one unpaired electron and 34% of the atoms' spin on one Te, it has 4 Te at 2.57 to 2.70 Å, and one Te atom has moved 0.9 Å away from it.", "These numbers aren't settled, and are only for information. With the Fermi level at the valence-band top, the formation energy came out at 3.64 eV at a charge of −2.", "At a charge of −3, where it isn't stable, the last carriers may be the band's own, which only so small a cell holds near the defect.", "The chemical potentials rest on energies at 0 K in r²SCAN+rVV10, by our DFT code, of the elements, the host and any competing phases, each relaxed within its symmetry and searched for lower magnetic states in small cells. Those phases were picked from lists of known and predicted crystals by earlier calculations and learned potentials' estimates, so one may have been missed. Unmeasured cells that seem to be only the host with a little of the guest weren't counted."], "on HSE06": ["Our DFT code then relaxed the perfect cell and seven of the defect's structures in HSE06, on the same lattice but without dispersion forces. The perfect cell's atoms moved by up to 0.03 Å, which gained 0.22 eV, and the defect's structures were given the same moves beforehand. The valence-band top and the gap of 0.61 eV are HSE06's by our DFT code for the crystal's own cell, whose atoms were relaxed likewise, but on a k-mesh and with its symmetry kept. That hardly changed the gap.", "At each structure's end our DFT code searched for a lower electronic state, with the net spin free. The atoms were held in that search, so it can miss a state that is lower only once they have moved. For the states that count it found none more than 0.03 eV lower.", "With r²SCAN+rVV10, VASP also relaxed the states that are stable or nearly so in a larger supercell, of 117 atoms whose images lie 17.2 Å apart, and corrected them likewise. That changed their energies by −0.03 eV at +3, 0.00 eV at +2, +0.19 eV at +1, +0.14 eV at 0, +0.24 eV at −1, +0.43 eV at −2 and +0.83 eV at −3. In that cell they and the perfect crystal were last relaxed with four k-points in place of one, which by itself changed their energies by up to 0.09 eV, except that a state with a trapped or a widely spread carrier kept one, and takes that change from a state without it. HSE06 wasn't run in that cell, and its energies at those charges are given the same changes. A still larger cell might move a level by up to as much again, either way. Any other charge takes the change of the nearest one that was repeated.", "As the Fermi level rises through the gap, the defect's charge goes from +3 to +1, then 0, then −1. (+3/+1) lies 0.17 eV above the valence-band top and 0.44 eV below the conduction-band bottom. It takes more than one electron at once (negative U), and there the charge +2 lies 0.13 eV higher. (+1/0) lies 0.46 eV above the valence-band top and 0.15 eV below the conduction-band bottom. (0/−1) lies 0.51 eV above the valence-band top and 0.10 eV below the conduction-band bottom.", "Counting from the valence-band top, the study from r²SCAN+rVV10's energies, in the same gap, has (+3/+1) at 0.25 eV; (+1/−1) at 0.46 eV.", "At a charge of +3, it has 5 Te at 2.60 to 3.08 Å. At a charge of +1, it has 4 Te at 2.59 to 2.72 Å, and one Te atom has moved 1.6 Å away from it. At a charge of 0, with one unpaired electron and 42% of the atoms' spin on one Te, it has 4 Te at 2.58 to 2.73 Å, and one Te atom has moved 1.6 Å away from it. At a charge of −1, it has 4 Te at 2.56 to 2.70 Å, and one Te atom has moved 1.5 Å away from it.", "The defect's own relaxation in HSE06 gained 0.03 eV at +3, 0.05 eV at +2, 0.05 eV at +1, 0.04 eV at 0, 0.14 eV at −1, 0.09 eV at −2 and 0.20 eV at −3.", "The following capture's numbers are only for information, and aren't settled, since one of its two states isn't counted as stable. At a charge of +3 the defect can capture an electron from the conduction-band bottom, which frees 0.31 eV. Its luminescence isn't settled, since in one parabola the forces would account for under half of the relaxation within the cell (as where a bond forms or breaks, or more rarely where one k-point sets the two states' unlike orientations apart in energy), so these numbers are only for information. The atoms then move, by 14.8 amu^½ Å in mass-weighted distance, and give 0.39 eV to phonons, which is more than that, so it gives off no light. By the forces that set off that motion, the phonons' mean energy is 5 meV, and so the Huang–Rhys factor is 76. The two states' parabolas cross 0.00 eV up, which is the classical barrier to capture without light. Any error in HSE06's gap passes into these energies. The two charges' structures weren't found in matching places and orientations, and copies that are alike in the crystal can differ in energy in this supercell at its one k-point. So the final state was relaxed again from its copy nearest the initial structure, and ended 0.06 eV higher. The relaxation above is to the state as first found, and is unsure by at least that difference, which is 16% of it. This capture is at the level (+3/+2), 0.30 eV above the valence-band top and 0.31 eV below the conduction-band bottom. That isn't among the levels above, since the state at a charge of +2 misses being stable by 0.13 eV where it comes nearest. In that state, with one unpaired electron and 37% of the atoms' spin on one Te, it has 4 Te at 2.58 to 2.72 Å, and one Te atom has moved 1.0 Å away from it.", "The charge 0 is stable by only 0.02 eV, which is within this method's error, so it may not be stable at all. The level (0/−1) lies so near the conduction-band bottom that the charge −1 may not be stable."], "on DD-RSH-CAM": ["Our DFT code then relaxed the perfect cell and seven of the defect's structures in DD-RSH-CAM, on the same lattice but without dispersion forces. The perfect cell's atoms moved by up to 0.01 Å, which gained 0.02 eV, and the defect's structures were given the same moves beforehand. The valence-band top and the gap of 0.41 eV are DD-RSH-CAM's by our DFT code for the crystal's own cell, whose atoms were relaxed likewise, but on a k-mesh and with its symmetry kept. That hardly changed the gap. DD-RSH-CAM's share of exact exchange falls from 100% at short range to 3% at long range, which is the inverse of the crystal's electronic permittivity, and is half way between at 0.4 Å.", "At each structure's end our DFT code searched for a lower electronic state, with the net spin free. The atoms were held in that search, so it can miss a state that is lower only once they have moved. For the states that count it found none more than 0.03 eV lower.", "With r²SCAN+rVV10, VASP also relaxed the states that are stable or nearly so in a larger supercell, of 117 atoms whose images lie 17.2 Å apart, and corrected them likewise. That changed their energies by −0.03 eV at +3, 0.00 eV at +2, +0.19 eV at +1, +0.14 eV at 0, +0.24 eV at −1, +0.43 eV at −2 and +0.83 eV at −3. In that cell they and the perfect crystal were last relaxed with four k-points in place of one, which by itself changed their energies by up to 0.09 eV, except that a state with a trapped or a widely spread carrier kept one, and takes that change from a state without it. DD-RSH-CAM wasn't run in that cell, and its energies at those charges are given the same changes. A still larger cell might move a level by up to as much again, either way. Any other charge takes the change of the nearest one that was repeated.", "As the Fermi level rises through the gap, the defect's charge goes from +3 to +1, then −1. (+3/+1) lies 0.10 eV above the valence-band top and 0.31 eV below the conduction-band bottom. It takes more than one electron at once, but there the charge +2 lies 0.08 eV higher, so near that a negative U isn't shown. (+1/−1) lies 0.34 eV above the valence-band top and 0.07 eV below the conduction-band bottom. It takes more than one electron at once, but there the charge 0 lies 0.01 eV higher, so near that a negative U isn't shown.", "Counting from the valence-band top, the study from r²SCAN+rVV10's energies, in HSE06's gap of 0.6 eV, has (+3/+1) at 0.25 eV; (+1/−1) at 0.46 eV. That puts (+3/+1) 0.36 eV and (+1/−1) 0.15 eV below HSE06's conduction-band bottom.", "At a charge of +3, it has 5 Te at 2.61 to 3.06 Å. At a charge of +1, it has 4 Te at 2.60 to 2.72 Å, and one Te atom has moved 1.6 Å away from it. At a charge of −1, it has 4 Te at 2.57 to 2.71 Å, and one Te atom has moved 1.5 Å away from it.", "The defect's own relaxation in DD-RSH-CAM gained 0.01 eV at +3, 0.02 eV at +2, 0.02 eV at +1, 0.03 eV at 0, 0.05 eV at −1, 0.03 eV at −2 and 0.05 eV at −3.", "The following capture's numbers are only for information, and aren't settled, since one of its two states isn't counted as stable. At a charge of +3 the defect can capture an electron from the conduction-band bottom, which frees 0.24 eV. Its luminescence isn't settled, since in one parabola the forces would account for under half of the relaxation within the cell (as where a bond forms or breaks, or more rarely where one k-point sets the two states' unlike orientations apart in energy), so these numbers are only for information. The atoms then move, by 13.9 amu^½ Å in mass-weighted distance, and give 0.34 eV to phonons, which is more than that, so it gives off no light. By the forces that set off that motion, the phonons' mean energy is 5 meV, and so the Huang–Rhys factor is 73. The two states' parabolas cross 0.01 eV up, which is the classical barrier to capture without light. Any error in DD-RSH-CAM's gap passes into these energies. The two charges' structures weren't found in matching places and orientations, and copies that are alike in the crystal can differ in energy in this supercell at its one k-point. So the final state was relaxed again from its copy nearest the initial structure, and ended 0.07 eV higher. The relaxation above is to the state as first found, and is unsure by at least that difference, which is 21% of it. This capture is at the level (+3/+2), 0.18 eV above the valence-band top and 0.24 eV below the conduction-band bottom. That isn't among the levels above, since the state at a charge of +2 misses being stable by 0.08 eV where it comes nearest. In that state, with one unpaired electron and 31% of the atoms' spin on one Te, it has 4 Te at 2.59 to 2.72 Å, and one Te atom has moved 1.0 Å away from it.", "The level (+1/−1) lies so near the conduction-band bottom that the charge −1 may not be stable."]}, "run_times": ["HSE06 single point, with a search for lower states, in our DFT code, 2 runs (54 to 55 atoms): 277 to 2,281 s each on 8 vCPUs (AMD EPYC, Intel Xeon).", "HSE06 relaxation, with a search for lower states, in our DFT code, 10 runs (54 to 55 atoms): 232 to 1,750 s each on 8 vCPUs (AMD EPYC, Intel Xeon).", "HSE06 band edges of the host in our DFT code (3 atoms): 9 s on 16 vCPUs (AMD EPYC).", "HSE06 relaxation of the host's own cell in our DFT code (3 atoms): 12 s on 8 vCPUs (AMD EPYC).", "HSE06 band edges of the host in our DFT code (3 atoms): 63 s on 8 vCPUs (Intel Xeon).", "DD-RSH-CAM single point, with a search for lower states, in our DFT code, 2 runs (54 to 55 atoms): 367 to 1,226 s each on 8 vCPUs (Intel Xeon).", "DD-RSH-CAM relaxation, with a search for lower states, in our DFT code, 9 runs (54 to 55 atoms): 267 to 995 s each on 8 vCPUs (AMD EPYC, Intel Xeon).", "DD-RSH-CAM band edges of the host in our DFT code (3 atoms): 8 s on 16 vCPUs (AMD EPYC).", "DD-RSH-CAM relaxation of the host's own cell in our DFT code (3 atoms): 31 s on 8 vCPUs (Intel Xeon).", "DD-RSH-CAM band edges of the host in our DFT code (3 atoms): 37 s on 8 vCPUs (AMD EPYC).", "HSE06 single point of a reference in our DFT code (1 atoms): 11 s on 8 vCPUs (AMD EPYC).", "r²SCAN+rVV10 single point, with a search for lower states, in our DFT code, 4 runs (54 to 55 atoms): 66 to 176 s each on 8 vCPUs (Intel Xeon).", "r²SCAN+rVV10 single point of a reference in our DFT code (1 atoms): 4 s on 8 vCPUs (Intel Xeon)."]}